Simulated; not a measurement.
{"defect": "a vacancy of O", "passivant": "Cl", "place": "5.4 Å into the amorphous HfO₂ from interface 1, amorphous In₂O₃ under amorphous HfO₂", "stack": "amorphous HfO₂ on amorphous In₂O₃", "series": ["the passivants of one O vacancy (at O219, a vacancy of O) in a stack of amorphous HfO₂ on amorphous In₂O₃, by the passivant", "Cl at the O vacancy of amorphous HfO₂ in a stack of amorphous HfO₂ on amorphous In₂O₃, by its depth at interface 1, amorphous In₂O₃ under amorphous HfO₂"], "model": "The clean cell has 250 atoms and is 11.0 × 11.0 Å in the plane. It repeats 14 Å of amorphous In₂O₃ and 12 Å of amorphous HfO₂, with no vacuum. The periodic stack has 14 Å of amorphous In₂O₃ and 12 Å of amorphous HfO₂, with two abrupt interfaces and no hydrogen. Both glasses were melted and quenched together, with walls to keep their cations from mixing, on the learned potential NEP89, and then annealed on the learned potential PET-MAD, while a restraint kept the layers from polarising along the normal. This one was chosen from 8 that r²SCAN relaxed, by their energies, gaps, built-in fields and odd coordinations. r²SCAN aged it by keeping whichever of 420 local disturbances lowered it without ordering the glass further, and relaxed its atoms and its period at a fixed area. It is one model of many possible local structures.", "method": "Plane-wave PAW DFT in our DFT code, with waves that fade out about a cutoff of 510 eV and end at 561, the one k-point (¼, ¼, ¼) and 0.01 eV of Gaussian smearing. The meta-GGA r²SCAN and the screened hybrid HSE06 each relaxed all the atoms, at a fixed lattice. The learned potential PET-MAD, which knows no charge, relaxed 68 starts of the bare defect and 44 with the passivant, and proposed their forms. Rough neutral single points, and then the relaxed states' orbitals, suggested which charges could be stable with the Fermi level between about -0.3 and 3.6 eV on HSE06's scale below. No charge past ±4 was tried, nor past ±2 in a cell that differs from the clean one only by an O atom or an added H. r²SCAN relaxed the likeliest forms, and any that were built by rule, with the charge +2, +1 or 0 when bare and +1, 0 or −1 with the passivant. In each charge that the bare defect or the passivated one held, it also relaxed any new form among the lowest two that another learned potential found from those forms and 32 or more distortions. For the bare and the passivated defect that search had two rounds, whose starts and forms are counted together, repeats included. The second had more and other distortions, and handed up to twice as many forms to r²SCAN. HSE06 relaxed the lowest of them, and further starts. Each charge's lowest state was then solved again with a free spin and a search for lower electronic states. A charge counts only if it stays at the defect, and its periodic images are removed by this study's own solution of Komsa and Pasquarello's model for layered dielectrics. The single points are only of the charges that HSE06 holds. So small a cell can't show a shallow level. A layer's band edges are calculated apart, in the same functional on a k-mesh, and lined up by the potential at its inner atoms. They are the bulk material's, and lack a thin layer's confinement, though a monolayer's are those of the lone sheet. A crystal's have r²SCAN's shift from spin–orbit coupling, which nothing else has, and a glass's lie in the tails of its bands. No energy has vibrations or temperature.", "known_errors": "Against 10 measured activation energies of H₂'s reaction with dangling bonds and of the H's loss, with zero-point terms, HSE06 was 0.35 eV off on average (16% of their size). That missed our marks, but beat predicting no change between like cases. The others' mean misses were: HISS 0.36 eV (17%), r²SCAN 0.39 eV (18%). At the Si and Ge of a channel, its barriers counted from H₂ in the gas were on average 0.33 eV too low (21%), and its energies to free an H atom 0.48 eV too high (18%). Some of the measured barriers count from H₂ dissolved in the oxide, which could move that first error by 0.1 eV (6%) either way. Those are all in Si, SiGe, SiC or SiO₂, and no other material's, passivant's or step's energy was checked. r²SCAN's anharmonic X–H stretches were on average 2.6% from 12 measured ones, some of them on free surfaces. That failed our check, as it did no better between like cases than predicting no change. Against 10 measured levels of dangling bonds at Si and SiC under SiO₂, HSE06 was 0.58 eV off on average (28% of the gap). That failed our check, as it did no better between like cases than predicting no change. On Si its +1/0 levels were on average 0.31 eV too low (28%), and its 0/−1 levels 0.13 eV too high (12%). On SiC those of a C adatom over a second-layer C, which may not be the measured centre, were 2.01 eV too high (62%). Against 46 measured levels of main-group defects in bulk crystals, placed in the middle of such stacks' channels, HSE06 gave a value for 43, and was 0.13 eV off on average (7% of the gap). That missed our marks, but beat predicting no change between like cases. Against 24 measured levels of transition metals placed likewise, HSE06 was 0.18 eV off on average (13% of the gap). That passed our check. Against 9 measured levels in insulators, which are less surely assigned, HSE06 gave a value for 7, and was 0.54 eV off on average (8% of the insulator's calculated gap), mostly too low. That missed our marks, but beat predicting no change between like cases. Against 36 measured valence offsets at insulators, HSE06 was 0.73 eV off on average (36% of their size), mostly too low. That missed our marks, but beat predicting no change between like cases. HSE06's isotropic hyperfine couplings were a median of 22% from 9 measured ones. That missed our marks, but beat predicting no change between like cases. A 4×4 k-mesh moved r²SCAN's formation energies of seven defects by up to 0.03 eV (about 1%) in a stack on Si that is 12 Å wide, and a Si vacancy's by 0.18 eV (about 5%) in one of 11 Å. The search for forms had one round unless the method says two, and it can miss a lower one, above all in a glass. After one round, a harder search put some charge over 0.1 eV lower in r²SCAN in 18 of 70 random defects, by 0.55 eV on average (19% of those formation energies) and up to 1.3. After two, a third round did so in 8 of 50 others, by 0.47 eV on average (23% of those formation energies) and up to 1.0. A state with fewer than two unpaired electrons had our DFT code's light search for lower electronic states, and its standard one lowered none of 180 such states. In 139 defects, VASP's r²SCAN levels on the same structures differed by 0.02 eV on average (0.8% of the first layer's HSE06 gap). In 73 cases drawn at random, a wider search from another seed found a passivated form over 0.1 eV lower in r²SCAN for 21, by up to 3.44 eV (74% of its binding energy). In 69 cases, VASP's r²SCAN binding energy on the same structures differed by 0.03 eV on average (0.5%).", "notes": ["Bare: In r²SCAN charge +2 lies 0.83 eV lower, by its relaxation alone, once the defect has moved to a site nearby, which isn't counted here.", "Bare: No vacancy was annealed. An ionic glass can close up around an ionised one, so charge +2 may reach lower forms, which would raise its levels. In two bulk cells of amorphous IGZO, anneals gained 0.5 to 0.9 eV, though much of that may have been the glass's own ageing.", "Bare: The defect may have further levels in its own layer's wider gap, since a charge whose orbital lies in the bands of amorphous In₂O₃ can't be kept on it here.", "Bare: At a level outside the gap of amorphous In₂O₃, one of the two charges would in time give its carrier to those bands. It stays at the defect here, since this thin cell's gap is wider or its own atoms hold it.", "With the passivant: None of the other charges that were tried gave HSE06 a deep level in that range. This cell can't show a shallow level.", "With the passivant: The defect may have further levels in its own layer's wider gap, since a charge whose orbital lies in the bands of amorphous In₂O₃ can't be kept on it here.", "Bare: In HSE06's charge +2 the atoms that have moved or rebonded reach nearly or right across the cell, so that form may need its own periodic images. "], "conventions": "Edges, levels and orbitals count from each functional's own valence edge of amorphous In₂O₃, where that layer comes nearest to the bare defect. A built-in field makes that edge vary with depth, which moves any energy that changes the charge. A binding energy is what it takes to remove the passivant, and a reaction energy is negative where passivation gives energy off. An energy at an edge or at mid-gap has the Fermi level there in amorphous In₂O₃, and each defect in its lowest held charge. Atoms keep their numbers in the clean stack, added ones follow those, and z runs across the layers. Each near atom is at its periodic image nearest the defect, so a bond may cross the cell's edge. An IAO charge is an atom's charge in our DFT code's intrinsic atomic orbitals.", "band_edges_eV": {"HSE06": {"amorphous In₂O₃": {"valence": 0.0, "conduction": 2.04}, "amorphous HfO₂": {"valence": -0.26, "conduction": 5.29}}, "HISS": {"amorphous In₂O₃": {"valence": 0.0, "conduction": 2.96}, "amorphous HfO₂": {"valence": -0.29, "conduction": 6.07}}, "TASK": {"amorphous In₂O₃": {"valence": 0.0, "conduction": 2.02}, "amorphous HfO₂": {"valence": -0.27, "conduction": 5.04}}, "r²SCAN": {"amorphous In₂O₃": {"valence": 0.0, "conduction": 1.12}, "amorphous HfO₂": {"valence": -0.26, "conduction": 4.19}}}, "binding_energy_eV": {"against a free Cl atom": {"with both in charge +1": {"HSE06": 4.69, "HISS": 4.85, "r²SCAN": 4.95}, "at the valence edge": {"HSE06": 1.01, "HISS": 0.75, "r²SCAN": 1.98}, "at mid-gap": {"HSE06": 2.02, "HISS": 2.23, "r²SCAN": 2.54}, "at the conduction edge": {"HSE06": 3.04, "HISS": 3.71, "r²SCAN": 3.11}}}, "reaction_energy_at_mid-gap_eV": {"exchanging atoms with Cl₂ molecules": {"HSE06": -0.72, "HISS": -1.03, "r²SCAN": -1.25}, "from HCl, giving off 1/2 H₂": {"HSE06": 0.26, "HISS": -0.01, "r²SCAN": -0.28}}, "effect on the gap of amorphous In₂O₃": {"bare, it has the charge +2 across the gap, as a fixed charge or an ionised donor; with the passivant, it has the charge +1 across the gap, as a fixed charge or an ionised donor": ["HSE06", "HISS", "r²SCAN"]}, "lowest_held_charges_as_the_Fermi_level_rises_through_that_gap": {"bare": {"HSE06": ["+2"], "HISS": ["+2"], "TASK": ["+2"], "r²SCAN": ["+2"]}, "passivated": {"HSE06": ["+1"], "HISS": ["+1"], "r²SCAN": ["+1"]}}, "charge_transition_levels_eV": {"bare": {"+2/+1, which are never the lowest together in HSE06": {"HSE06": 3.68, "HISS": 4.09, "TASK": 3.36, "r²SCAN": 2.97}, "+2/0": {"HSE06": 3.33, "HISS": 3.79, "TASK": 3.15, "r²SCAN": 2.63}, "+1/0, which are never the lowest together in HSE06": {"HSE06": 2.97, "HISS": 3.48, "TASK": 2.95, "r²SCAN": 2.28}}, "passivated": "No deep level was found."}, "agreement_of_the_functionals": {"spread_of_the_binding_energy_at_mid-gap": "0.52 eV, or 26% of HSE06's binding energy", "all_give_the_reaction_with_the_elements_one_sign": true, "all_give_one_effect_on_the_gap": true}, "bare_at_mid-gap_in_HSE06": [{"charge": "+2", "net_spin_moment_mu_B": 0, "atoms": [{"atom": "Hf164", "bonds_angstrom": {"O236": 2.013, "O178": 2.032, "O172": 2.046, "O95": 2.143, "O59": 2.214, "O119": 2.368}, "iao_charge": 1.57, "iao_charge_in_the_clean_stack": 1.55}, {"atom": "Hf155", "bonds_angstrom": {"O210": 1.982, "O208": 2.07, "O93": 2.106, "O124": 2.112, "O235": 2.2, "O249": 2.222}, "iao_charge": 1.56, "iao_charge_in_the_clean_stack": 1.55}, {"atom": "In10", "bonds_angstrom": {"O72": 2.061, "O241": 2.111, "O77": 2.12, "O82": 2.171, "O62": 2.226}, "iao_charge": 1.23, "iao_charge_in_the_clean_stack": 1.23}, {"atom": "O176", "bonds_angstrom": {"Hf154": 2.114, "In36": 2.15, "In40": 2.247}, "bond_angles_degrees": [92.7, 101.9, 164.6], "iao_charge": -0.81, "iao_charge_in_the_clean_stack": -0.84}, {"atom": "In36", "bonds_angstrom": {"O248": 2.069, "O82": 2.148, "O176": 2.15, "O94": 2.157, "O114": 2.17}, "iao_charge": 1.23, "iao_charge_in_the_clean_stack": 1.21}, {"atom": "O209", "bonds_angstrom": {"In28": 2.072, "In27": 2.19, "In19": 2.211, "In42": 2.285}, "bond_angles_degrees": [89.1, 91.0, 95.5, 106.8, 117.2, 145.7], "iao_charge": -0.81, "iao_charge_in_the_clean_stack": -0.81}, {"atom": "In40", "bonds_angstrom": {"O199": 2.151, "O94": 2.179, "O63": 2.188, "O192": 2.243, "O176": 2.247, "O179": 2.278}, "iao_charge": 1.2, "iao_charge_in_the_clean_stack": 1.21}, {"atom": "O221", "bonds_angstrom": {"Hf135": 2.033, "Hf154": 2.11, "Hf159": 2.119}, "bond_angles_degrees": [106.5, 106.8, 137.5], "iao_charge": -0.76, "iao_charge_in_the_clean_stack": -0.77}], "distances_across_the_defect_angstrom": {"Hf164–Hf155": 4.59}, "new_bonds_angstrom": {"In6–O100": 2.42, "In40–O176": 2.25, "In42–O209": 2.29, "O119–Hf164": 2.37, "Hf138–O227": 2.57, "Hf152–O175": 2.31, "Hf162–O171": 2.83, "Hf164–O178": 2.03, "Hf168–O244": 2.5}, "broken_bonds_angstrom": {"In10–O176": 3.25, "In36–O209": 2.81, "In40–O221": 2.54, "In42–O81": 2.86, "Hf131–O171": 3.29, "Hf133–O210": 3.07, "Hf135–O178": 3.36}, "largest_move_of_a_host_atom_angstrom": {"within 5 Å": 1.25, "beyond": 0.77}, "included_correction_for_periodic_images_eV": 0.12}], "passivated_in_HSE06": [{"charge": "+1", "net_spin_moment_mu_B": 0, "atoms": [{"atom": "Cl251", "bonds_angstrom": {"Hf164": 2.516, "Hf155": 2.535, "Hf162": 3.057}, "bond_angles_degrees": [90.2, 114.9, 115.2], "iao_charge": -0.22}], "new_bonds_angstrom": {"O119–Hf164": 2.16, "Hf155–Cl251": 2.54, "Hf162–Cl251": 3.06, "Hf164–Cl251": 2.52}, "largest_move_of_a_host_atom_angstrom": {"within 5 Å": 0.66, "beyond": 0.13}, "included_correction_for_periodic_images_eV": 0.02, "near_atoms_angstrom": {"Cl251": [0.0, 0.0, 0.0], "Hf164": [0.7, 1.98, 1.39], "Hf155": [-2.48, -0.51, 0.04], "O210": [-1.44, -2.36, 0.32], "O95": [-0.54, 2.75, -0.09], "O59": [2.36, 1.56, 0.05], "O235": [-1.86, -1.25, -1.94], "O172": [1.91, 0.58, 2.23], "Hf162": [0.59, -2.73, 1.24], "O232": [0.84, -2.91, -0.73], "O214": [-0.33, -1.65, 2.66], "O243": [-0.28, 0.9, -3.01], "Hf149": [-1.33, 2.24, -1.95], "O193": [2.56, -1.85, 0.82], "O93": [-2.93, 1.17, -1.18], "O236": [-0.76, 1.8, 2.75], "O245": [2.12, -0.94, -2.6]}}], "higher_forms_with_the_passivant": {"charge +1": {"r²SCAN": [{"eV_higher": 0.35, "net_spin_moment_mu_B": 0, "new_bonds_angstrom": {"In13–O174": 2.25, "O95–Hf165": 2.31, "O119–Hf164": 2.09, "Hf134–O172": 2.15, "Hf139–O250": 2.65, "Hf149–O172": 2.1, "Hf149–Cl251": 3.14, "Hf155–Cl251": 2.53, "Hf161–O183": 2.13, "Hf162–Cl251": 2.97, "Hf164–Cl251": 2.51}, "broken_bonds_angstrom": {"In13–O90": 2.58, "O129–Hf131": 3.52, "Hf161–O172": 4.16, "Hf166–O183": 3.12, "Hf168–O172": 5.93, "Hf169–O183": 3.39}}]}}, "charges_tried_and_not_held_with_the_passivant": {"HSE06": {"0": "an electron lay in the stack's own empty states, wholly or in part"}, "r²SCAN": {"0": "an electron lay in the stack's own empty states, wholly or in part", "−1": "an electron lay in the stack's own empty states, wholly or in part"}}, "run_times": ["r²SCAN relaxation in our DFT code, 22 runs (249 to 250 atoms): 114 to 1,431 s each on 16 vCPUs (AMD EPYC, AMD EPYC 9755, Intel Xeon, Intel Xeon 6975P-C, Intel Xeon Platinum 8259CL).", "search of the defect's forms with the learned potential PET-MAD, 4 runs (249 to 250 atoms): 140 to 497 s each on 16 vCPUs (AMD EPYC, Intel Xeon).", "r²SCAN single point with a search for lower states in our DFT code, 5 runs (249 to 250 atoms): 163 to 946 s each on 32 vCPUs (AMD EPYC, Intel Xeon).", "r²SCAN rough single points on the proposed forms in our DFT code, 6 runs (249 to 250 atoms): 92 to 197 s each on 16 vCPUs (AMD EPYC, Intel Xeon, Intel Xeon 6975P-C).", "relaxations with a learned potential, and not DFT, 8 runs (249 to 250 atoms): 7 to 16 s each on one shared H100.", "HSE06 relaxation in our DFT code (250 atoms): 29 s on one H200.", "HSE06 single point with a search for lower states in our DFT code (250 atoms): 55 s on one H200.", "HSE06 relaxation in our DFT code, 4 runs (249 atoms): 364 to 2,103 s each on 32 vCPUs (AMD EPYC, AMD EPYC 9755).", "HSE06 single point with a search for lower states in our DFT code, 3 runs (249 atoms): 1,715 to 5,064 s each on 32 vCPUs (AMD EPYC 9755, Intel Xeon).", "HISS single point with a search for lower states in our DFT code, 3 runs (249 atoms): 2,078 to 3,128 s each on 32 vCPUs (AMD EPYC 9755, Intel Xeon).", "HISS single point with a search for lower states in our DFT code (250 atoms): 83 s on one H200.", "TASK single point with a search for lower states in our DFT code, 4 runs (249 to 250 atoms): 154 to 648 s each on 32 vCPUs (AMD EPYC, Intel Xeon).", "HSE06 relaxation in our DFT code, 5 runs (250 atoms): 27 to 97 s each on one H100.", "HSE06 single point with a search for lower states in our DFT code (250 atoms): 65 s on one H100.", "HISS single point with a search for lower states in our DFT code (250 atoms): 80 s on one H100."]}